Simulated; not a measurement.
{"formula": "Sc4RhGa12", "space_group": "Im-3m", "property": "electron–phonon coupling and superconductivity", "method": {"name": "Harmonic phonons and their coupling to the electrons by linear response in r²SCAN, without spin–orbit coupling, and then the isotropic Eliashberg equations, with an assumed μ* of 0.13, the conventional value (arXiv:cond-mat/9604124), which we take at the phonons' root mean square energy", "program": "dft", "known_error": "In our tests on 39 superconductors it gave 0.3 to 5.5 times the measured transition temperature, and typically 1.3 times, on 20 its λ was typically 1.5 times the value inferred from experiment, and a few metals that hardly superconduct, or don't, got transitions of up to 12 K."}, "notes": ["The mesh of phonons stands for a supercell 14 Å wide. The electrons' smearing of 0.4 eV, with which the phonons were calculated, can hide a weak charge-density wave. For the sums over the Fermi surface, the phonons and their coupling were interpolated onto a much denser mesh.", "A transition temperature of zero means that none was found down to 0.1 K."], "caution": "Some of these results are doubtful; see the notes after them.", "values": {"electron_phonon_coupling_lambda": 0.33, "lambda_by_the_element_that_moves": {"Sc": 0.09, "Rh": 0.02, "Ga": 0.22}, "three_lowest_branches_share_of_lambda_percent": 13, "most_strongly_coupled_share_of_the_zone_that_gives_half_of_lambda_percent": 48, "superconducting_temperature_K": 0.0, "superconducting_temperature_at_other_mu_star_K": {"0.10": 0.17, "0.16": 0}, "superconducting_temperature_anisotropic_K": 0.0, "sommerfeld_coefficient_with_phonon_enhancement_mJ_per_K2_per_mol_of_formula_units": 13, "states_of_both_spins_at_fermi_level_per_eV_per_atom": 0.25, "plasma_energy_eV": 4.0, "root_mean_square_fermi_speed_1e6_m_per_s": 0.65, "coupling_weighted_logarithmic_mean_phonon_energy_meV": 16, "coupling_weighted_root_mean_square_phonon_energy_meV": 19, "lambda_times_mean_square_phonon_energy_meV2": 120, "phonon_energy_below_which_half_of_lambda_lies_meV": 17, "highest_phonon_energy_meV": 32}, "structure": {"cell": {"a": 8.313}, "sites": [["Sc", "8c", 0.25, 0.25, 0.25], ["Rh", "2a", 0, 0, 0], ["Ga", "12d", 0.25, 0, 0.5], ["Ga", "12e", 0.2924, 0, 0]], "relaxed_in": "r²SCAN", "starting_structure": "a calculated one from the Alexandria database"}, "ground_state": {"method": "r²SCAN", "program": "dft", "energy_above_hull_meV_per_atom": 7, "magnetic_order": "none"}, "notes_on_the_results": {"notes": ["The density of states is averaged over much less than 0.1 eV, and a mean over that range differs from it.", "With an eighth of the points on the mesh for the Fermi surface, λ comes out within 1%. The full mesh's density of states is within 3% of the converged one. The phonons' own mesh wasn't refined."]}, "run_times": {"this_property": ["r²SCAN single point, 2 runs (17 atoms): 10 s (32 k-points) and 20 s (7×7×7 k-mesh) on 4 vCPUs (Intel Xeon).", "r²SCAN relaxation (17 atoms, 6×6×6 k-mesh, 4 steps): 8 s on 16 vCPUs (Intel Xeon).", "r²SCAN DFPT electron–phonon coupling with its ground state, Boltzmann resistivity and Eliashberg equations (17 atoms, 4×4×4 k-mesh, 2×2×2 q-mesh, 12×12×12 fine k- and q-mesh): 23 min on 60 vCPUs (Intel Xeon).", "Together these used 23 vCPU-hours."]}}